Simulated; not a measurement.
{"series": "WO2F2*, on the clean faces of conductors", "what_changes": "the face", "about": "These values are gathered from the members' own records, and the series may have further members that aren't given here. A pair of members is compared in the methods that have both. The methods disagree on it if two put it in opposite orders, each by more than any stated margin, and it's otherwise too close to tell if one is within that margin. Signs are counted likewise. A percentage is null where the mean size is within the margin. Agreement between methods doesn't show that they're right.", "quantities": [{"quantity": "the energy of WO2F2(g) → WO2F2*, in eV", "methods_and_checks": ["Plane-wave PAW DFT. rev-vdW-DF2 made the structures and vibrations, from starts that learned potentials proposed, and r²SCAN+rVV10, optB88-vdW and RPBE are single points on those structures. optB88-vdW is close kin to rev-vdW-DF2, so their agreement shows little, and RPBE has no dispersion, so it binds large fragments too weakly. A star marks what is adsorbed. Each fragment is alone in its cell on a clean face, where a film that grows is crowded and rough. Energies are electronic, with no zero-point energy unless they say so. Against 9 binding energies of H, O and small molecules on Ru, Rh and Ir, derived from measurements, the mean absolute error was 0.33 eV (29% of the mean size) in rev-vdW-DF2, 0.49 (43%) in r²SCAN+rVV10, 0.33 (29%) in optB88-vdW and 0.29 (25%) in RPBE. In rev-vdW-DF2, all of them were too strong. RPBE's error is mostly that of NH₃ and two alkanes, which it binds too weakly or not at all. In rev-vdW-DF2, 7 differences between them of over 0.2 eV (0.61 on average) were 25% off, and 100% had the right sign. So rev-vdW-DF2 missed our pass mark (0.2 eV and 25%, with differences under 50% off and 85% right in sign). Trends between faces are barely tested. No measured case had a halogen, a precursor or a large ligand, or was on Mo or a compound. In all 26 whole reactions that were checked against tabulated enthalpies (of metal halides, carbonyls and RuO₄), all four methods put the way from the gaseous precursor to the film too far uphill, by a mean 1.6 to 1.9 eV a molecule (47% to 57% of the mean size). Their spread doesn't show this error, and how it's shared among the steps is unknown."], "members": [{"member": "W(110)", "rev-vdW-DF2": -3.74, "r²SCAN+rVV10": -4.34, "optB88-vdW": -3.7, "RPBE": -2.24}, {"member": "tetragonal WSi₂(112)", "rev-vdW-DF2": -3.0, "r²SCAN+rVV10": -3.47, "optB88-vdW": -3.05, "RPBE": -1.8}], "agreement": {"margin": 0.05, "all methods but RPBE": {"on_each_member's_sign": {"agree": 2, "disagree": 0}, "on_each_pair's_order": {"agree": 1, "disagree": 0}}, "all methods": {"on_each_member's_sign": {"agree": 2, "disagree": 0}, "on_each_pair's_order": {"agree": 1, "disagree": 0}}, "r²SCAN+rVV10 against rev-vdW-DF2": {"on_each_member's_sign": {"agree": 2, "disagree": 0}, "on_each_pair's_order": {"agree": 1, "disagree": 0}, "mean_difference": -0.535, "mean_absolute_difference_as_percent_of_the_mean_size": 15.9, "mean_absolute_difference_in_changes_between_members_as_percent_of_their_mean_size": 17.6}, "optB88-vdW against rev-vdW-DF2": {"on_each_member's_sign": {"agree": 2, "disagree": 0}, "on_each_pair's_order": {"agree": 1, "disagree": 0}, "mean_difference": -0.005, "mean_absolute_difference_as_percent_of_the_mean_size": 1.3, "mean_absolute_difference_in_changes_between_members_as_percent_of_their_mean_size": 12.2}, "RPBE against rev-vdW-DF2": {"on_each_member's_sign": {"agree": 2, "disagree": 0}, "on_each_pair's_order": {"agree": 1, "disagree": 0}, "mean_difference": 1.35, "mean_absolute_difference_as_percent_of_the_mean_size": 40.1, "mean_absolute_difference_in_changes_between_members_as_percent_of_their_mean_size": 40.5}}}]}